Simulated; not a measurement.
{"material": "LiRuIn2", "structure_type": "space group Fm-3m", "space_group": "Fm-3m (225)", "method": "Plane-wave PAW DFT, on a perfect, fully ordered crystal. r²SCAN, PBEsol and RPBE each relaxed it at 0 K within its space group, and searched its primitive cell for a lower electronic or magnetic state. Each keeps its own lattice. The main method is r²SCAN, whose lattice and moments any further method takes, with no such search. Spin–orbit coupling is left out unless it's named. The linearised Boltzmann equation was solved with harmonic phonons and their couplings from density-functional perturbation theory. It leaves out thermal expansion, anharmonicity, defects, and scattering by other electrons or by spins. A mean resistivity is that of the mean conductivity. A mean free path is the Fermi surface's ρλ over the resistivity, unless it's weighted by the current.", "lab_check": "This method missed its lab check. At room temperature the main method differed from the measured phonon-limited resistivities of 10 compounds by a factor of 1.6 on average (7 too low). Studies of one compound can differ by 70%. It differed from 16 less certain values, most of which include defects' resistance, by a factor of 1.9 on average (15 too low).", "conventional_cell_by_method": {"r²SCAN": {"a_A": 6.4656}, "PBEsol": {"a_A": 6.4265}, "RPBE": {"a_A": 6.5845}}, "primitive_cell_in_r²SCAN": {"vectors_A": [[0.0, 3.2328, 3.2328], [3.2328, 0.0, 3.2328], [3.2328, 3.2328, 0.0]], "fractional_sites": [["Li", 0.0, 0.0, 0.0], ["Ru", 0.5, 0.5, 0.5], ["In", 0.25, 0.25, 0.25], ["In", 0.75, 0.75, 0.75]]}, "by_method": {"r²SCAN": {"resistivity_uohm_cm": {"295 K": 11.2, "373 K": 14.4, "673 K": 26.4}, "at_295_K": {"mean_free_path_nm": 8.81, "current_weighted_mean_free_path_nm": 9.62}, "on_the_0_K_Fermi_surface": {"electron_phonon_coupling": 0.346, "transport_coupling": 0.362, "log_mean_phonon_meV": 11.9, "squared_plasma_energy_eV2": 37.0}}, "PBEsol": {"resistivity_uohm_cm": {"295 K": 10.1, "373 K": 13.0, "673 K": 24.0}, "at_295_K": {"mean_free_path_nm": 9.66, "current_weighted_mean_free_path_nm": 10.5}, "on_the_0_K_Fermi_surface": {"electron_phonon_coupling": 0.309, "transport_coupling": 0.32, "log_mean_phonon_meV": 12.1, "squared_plasma_energy_eV2": 36.2}}, "RPBE": {"resistivity_uohm_cm": {"295 K": 11.9, "373 K": 15.3, "673 K": 28.0}, "at_295_K": {"mean_free_path_nm": 8.67, "current_weighted_mean_free_path_nm": 9.39}, "on_the_0_K_Fermi_surface": {"electron_phonon_coupling": 0.326, "transport_coupling": 0.335, "log_mean_phonon_meV": 11.2, "squared_plasma_energy_eV2": 32.4}}, "r²SCAN with spin–orbit coupling": {"resistivity_uohm_cm": {"295 K": 11.8, "373 K": 15.1, "673 K": 27.7}, "at_295_K": {"mean_free_path_nm": 8.53, "current_weighted_mean_free_path_nm": 9.33}, "on_the_0_K_Fermi_surface": {"electron_phonon_coupling": 0.351, "transport_coupling": 0.367, "log_mean_phonon_meV": 11.8, "squared_plasma_energy_eV2": 35.9}}}, "mean_resistivity_at_295_K": {"range_across_methods_as_percent_of_their_mean": 16.0, "over_copper's_in_the_same_functional": {"r²SCAN": 6.77, "PBEsol": 6.26, "RPBE": 6.39, "r²SCAN with spin–orbit coupling": 7.09}}, "convergence_in_r²SCAN_at_295_K": {"meshes": {"electrons": [16, 16, 16], "phonons": [4, 4, 4], "scattering": [16, 16, 16]}, "compared_with": {"electrons": [24, 24, 24], "phonons": [6, 6, 6], "scattering": [24, 24, 24]}, "largest_change_of_the_resistivity_along_an_axis_percent": 0.2}, "run_times": ["r²SCAN relaxation of the crystal, with a search for lower electronic states, in the DFT code (4 atoms): 33 s on 32 vCPUs (AMD EPYC 9755).", "PBEsol relaxation of the crystal, with a search for lower electronic states, in the DFT code (4 atoms): 17 s on 32 vCPUs (AMD EPYC).", "RPBE relaxation of the crystal, with a search for lower electronic states, in the DFT code (4 atoms): 37 s on 32 vCPUs (AMD EPYC 9755).", "r²SCAN phonons and phonon-limited resistivity, in the DFT code (4 atoms): 234 s on 32 vCPUs (AMD EPYC).", "PBEsol phonons and phonon-limited resistivity, in the DFT code (4 atoms): 46 s on one H100.", "RPBE phonons and phonon-limited resistivity, in the DFT code, 2 runs (4 atoms): 177 to 485 s each on 32 vCPUs (AMD EPYC, AMD EPYC 9755).", "r²SCAN with spin–orbit coupling phonons and phonon-limited resistivity, in the DFT code (4 atoms): 82 s on one H100.", "r²SCAN phonons and phonon-limited resistivity, in the DFT code, 2 runs (4 atoms): 47 to 132 s each on one H100.", "PBEsol phonons and phonon-limited resistivity, in the DFT code (4 atoms): 204 s on 32 vCPUs (AMD EPYC).", "r²SCAN with spin–orbit coupling phonons and phonon-limited resistivity, in the DFT code (4 atoms): 2,023 s on 32 vCPUs (Intel Xeon)."]}